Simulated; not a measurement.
{"formula": "La4Co2Rh", "space_group": "I-42d", "property": "relaxed structure and formation energy", "method": {"name": "r²SCAN", "program": "dft", "known_error": "On alloys and other crystals with few anions or none in our tests, it missed measured formation enthalpies by 0.05 eV per atom and volumes by 1.5% on average. Its competing phases and elements may have used any of our builds. Put on one zero, their energies agreed within 0.13 meV per atom in nine of ten, but about one magnetic run in fifty ended in another state."}, "notes": ["A learned potential took the relaxation's first steps, and DFT finished it. No distortion of lower symmetry was looked for, except any that an order of spins or orbitals brings, so the crystal may be unstable against one.", "The hull is built from a list of measured and predicted phases of these elements, in the same method. Most of those were relaxed by a learned potential and then loosely by DFT, which in a few left the potential's cell as it was.", "In our tests the cohesive energies of 22 transition metals missed by 0.4 eV per atom on average, and a compound carries its elements' errors in proportion.", "The states at the Fermi level are averaged over about 0.1 eV.", "The formation energy is relative to double hcp La, ferromagnetic fcc Co (lower in r²SCAN than its usual form) and fcc Rh.", "Our list of phases has no other structure of this formula, so none was compared.", "r²SCAN puts the magnetic metals Cr, Fe and Co too low in energy beside many of their compounds, so one that has been made can seem unstable, most of all where that element is among its competing phases. In our tests, the formation energies of CoSb, Co₂P, Zr₂Co, HfCo₂, FeGe, FeSi and Cr₃Si lay about 0.1 to 0.2 eV per atom above measured ones, but those of Pt's alloys with Cr or Fe (CrPt₃, FePt, FePt₃ and Fe₃Pt) lay about as far below."], "structure": {"cell": {"a": 8.904, "c": 8.65}, "sites": [["La", "16e", 0.0505, 0.1955, 0.328], ["Co", "8d", 0.3792, 0.25, 0.125], ["Rh", "4a", 0, 0, 0]], "relaxed_in": "r²SCAN", "before_relaxation": {"source": "a calculated one from the Alexandria database", "space_group": "I-42d", "cell": {"a": 8.903, "c": 8.729}, "sites": [["La", "16e", 0.0535, 0.1921, 0.3239], ["Co", "8d", 0.3793, 0.25, 0.125], ["Rh", "4a", 0, 0, 0]]}}, "values": {"formation_energy_eV_per_atom": -0.14, "energy_above_hull_meV_per_atom": 166, "cohesive_energy_eV_per_atom": 4.51, "band_gap_eV": 0.0, "states_at_fermi_level_per_eV_per_atom": 0.82, "unenhanced_sommerfeld_coefficient_mJ_per_K2_per_mol_of_atoms": 1.93, "density_g_per_cm3": 7.52, "volume_Å3_per_atom": 24.49, "magnetic_order": "none", "dimensions_of_bonding": 3, "is_polar": false, "nearest_neighbours_Å": {"La–Co": 2.69, "La–Rh": 2.83}, "neighbours": {"La": "4 Co (2 at 2.69 to 2.79 and 2 at 3.35 to 3.45 Å), 2 Rh at 2.83 and 3.36 Å and 7 La at 3.60 to 3.91 Å", "Co": "8 La (4 at 2.69 to 2.79 and 4 at 3.35 to 3.45 Å)", "Rh": "8 La (4 at 2.83 and 4 at 3.36 Å)"}, "lowest_mixture_of_other_formulas": [{"formula": "La7Rh3", "space_group": "P6_3mc", "share_of_atoms": 0.476, "formation_energy_eV_per_atom": -0.572, "structure_is_from": "the Materials Project"}, {"formula": "LaCo", "space_group": "P6_3/mmc", "share_of_atoms": 0.429, "formation_energy_eV_per_atom": -0.07, "structure_is_from": "our own calculations"}, {"formula": "LaCo3", "space_group": "R-3m", "share_of_atoms": 0.095, "formation_energy_eV_per_atom": -0.036, "structure_is_from": "Alexandria"}], "energy_above_that_mixture_meV_per_atom": 166}, "notes_on_the_results": {"notes": ["No lower state came from starting with parallel or opposed spins."]}, "run_times": {"relaxation_and_ground_state": ["The learned potential PET-OMat, first guess at the structure, which DFT may not use (14 atoms): 8 s on 4 vCPUs (AMD EPYC).", "r²SCAN single point, 7 runs (14 atoms): from 19 s (5×5×5 k-mesh, light settings) to 63 s (5×5×5 k-mesh, spin-polarised, light settings) on 4 vCPUs (Intel Xeon), summing to 5.2 min.", "r²SCAN single point, 5 runs (spin-polarised, light settings): from 15 s (14 atoms, 5×5×5 k-mesh) to 1.9 min (28 atoms, 48 k-points) on 16 vCPUs, summing to 5.6 min.", "r²SCAN relaxation (14 atoms, 5×5×5 k-mesh, 5 steps): 35 s on 16 vCPUs (Intel Xeon).", "r²SCAN single point with band energies (14 atoms, 5×5×5 k-mesh, bands at 95 k-points): 53 s on 16 vCPUs (Intel Xeon).", "Together these used 2.2 vCPU-hours."]}}